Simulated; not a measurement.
{"formula": "Tl2ReBr6", "space_group": "P-1", "property": "relaxed structure and formation energy", "method": {"name": "r²SCAN+rVV10", "program": "our DFT code", "known_error": "On layered crystals in our tests, it missed measured formation enthalpies by 0.08 eV per atom and volumes by 1.9% on average. Its competing phases and elements may have used any of our builds. Put on one zero, their energies agreed within 0.13 meV per atom in nine of ten, but about one magnetic run in fifty ended in another state."}, "notes": ["The values with spin–orbit coupling rest on a further run, with no atom moved and the spins started along c. All the others leave it out. In our tests on six compounds, our DFT code and VASP differed by 0.01 eV per atom on average in the coupling's effect on the formation energy.", "The hull is built from a list of measured and predicted phases of these elements, in the same method. Most of those were relaxed by a learned potential and then loosely by DFT, which in a few left the potential's cell as it was.", "In our tests the cohesive energies of 22 transition metals missed by 0.4 eV per atom on average, and a compound carries its elements' errors in proportion.", "Without spin–orbit coupling, which lowers free atoms of Tl, Pb, Bi and Po, the cohesive energy is too high.", "A label such as Br1 counts that element's sites, in the structure's order.", "The formation energy is relative to hcp Tl, hcp Re and solid Br₂.", "Its gap is called direct or indirect in the zone of the magnetic cell, which is twice as large as the crystal's primitive cell and folds its bands.", "Without a U, the gap in r²SCAN+rVV10 of a compound with moments on an open d shell can be several times too narrow.", "With spin–orbit coupling a gap in r²SCAN+rVV10 is usually too narrow, so it needn't be nearer the real one than the gap without.", "The magnetic orders were compared without spin–orbit coupling, which is strong on Re, and can change which is lowest.", "r²SCAN+rVV10 can choose the wrong magnetic order, or give one to a crystal that really has none."], "caution": "Some of these results are doubtful; see the notes after them.", "values": {"formation_energy_eV_per_atom": -0.698, "energy_above_hull_meV_per_atom": 26, "cohesive_energy_eV_per_atom": 3.1, "band_gap_eV": 1.61, "gap_is_direct": false, "least_direct_gap_eV": 1.75, "density_g_per_cm3": 6.56, "volume_Å3_per_atom": 30.2, "magnetic_order": "antiferromagnetic", "kind_of_order_is_decided_in_this_method": true, "net_moment_μB_per_formula_unit": 0.0, "formation_energy_with_spin_orbit_eV_per_atom": -0.648, "band_gap_with_spin_orbit_eV": 1.39, "dimensions_of_bonding": 2, "is_polar": false, "nearest_neighbours_Å": {"Re–Br": 2.51, "Tl–Br": 3.35}, "neighbours": {"Tl": "12 Br at 3.35 to 4.06 Å [TlBr₁₂ anticuboctahedron]", "Re": "6 Br at 2.51 Å [ReBr₆ octahedron]", "Br1": "1 Re at 2.51 Å and 3 Tl (1 at 3.35, 1 at 3.48 and 1 at 3.74 Å)", "Br2": "1 Re at 2.51 Å and 4 Tl at 3.37 to 4.00 Å", "Br3": "1 Re at 2.51 Å and 4 Tl at 3.37 to 3.99 Å"}, "lowest_mixture_of_other_formulas": [{"formula": "TlRe3Br10", "space_group": "C2/m", "share_of_atoms": 0.518, "formation_energy_eV_per_atom": -0.518, "structure_is_by_analogy": true}, {"formula": "Tl2Br3", "space_group": "C2/c", "share_of_atoms": 0.37, "formation_energy_eV_per_atom": -0.826, "structure_is_from": "the Materials Project"}, {"formula": "TlBr2", "space_group": "Pnna", "share_of_atoms": 0.111, "formation_energy_eV_per_atom": -0.714, "structure_is_from": "the Materials Project"}], "energy_above_that_mixture_meV_per_atom": -43}, "structure": {"cell": {"a": 6.043, "b": 7.199, "c": 7.202, "alpha": 60.17, "beta": 89.89, "gamma": 89.39}, "sites": [["Tl", "2i", 0.1972, 0.3307, 0.3347], ["Re", "1a", 0, 0, 0], ["Br", "2i", 0.2342, 0.3288, 0.8535], ["Br", "2i", 0.2375, 0.817, 0.3301], ["Br", "2i", 0.2379, 0.8512, 0.8175]], "relaxed_in": "r²SCAN+rVV10", "before_relaxation": {"source": "a calculated one from the Alexandria database", "space_group": "C2/m", "cell": {"a": 12.869, "b": 7.441, "c": 6.7, "beta": 90.83}, "sites": [["Tl", "4i", 0.3311, 0, 0.8498], ["Re", "2a", 0, 0, 0], ["Br", "4i", 0.1616, 0, 0.2205], ["Br", "8j", 0.0794, 0.2404, 0.7824]]}}, "notes_on_the_results": {"notes": ["DFT reaches this structure both by itself and after a learned potential has taken the relaxation's first steps. No distortion of lower symmetry was looked for, except any that an order of spins or orbitals brings, so the crystal may be unstable against one.", "The crystal's relaxation began in space group C2/m with 9 atoms in the primitive cell, and didn't keep that symmetry.", "Through its 12 Br, Tl shares faces with 8 Tl and 3 Re, and corners with 6 Tl and 3 Re. Through its 6 Br, Re shares faces with 6 Tl, and corners with 6 Tl.", "The strongest bonds, judged by their lengths, form layers, and the shortest contact between those is Br–Br at 3.79 Å.", "The crystal lies 26 meV per atom above another structure of this formula, one from our own calculations in space group Fm-3m. That structure has a formation energy of −0.724 eV per atom and 29.9 Å³ per atom, and is listed with 9 atoms in its primitive cell. On its own mesh of k-points, that structure's gap is 1.5 eV in r²SCAN+rVV10 (a full calculation may find another magnetic order, and a gap that differs by about 1 eV).", "A non-collinear magnetic order, of which none was calculated, is likely to be lower."]}, "run_times": {"relaxation_and_ground_state": ["The learned potential PET-MAD, first guess at the structure, which DFT may not use (9 atoms): 16 s on 4 vCPUs (Intel Xeon).", "Our DFT code, r²SCAN+rVV10 single point, 11 runs: from 7 s (9 atoms, 30 k-points, spin-polarised) to 15 s (18 atoms, 16 k-points, spin-polarised, light settings) on 4 vCPUs (Intel Xeon), summing to 2.2 min.", "Our DFT code, r²SCAN+rVV10 single point, 7 runs (spin-polarised, light settings): from 7 s (18 atoms, 18 k-points) to 14 s (9 atoms, 64 k-points) on 16 vCPUs, summing to 66 s.", "Our DFT code, r²SCAN+rVV10 relaxation, 5 runs (spin-polarised): from 7 s (9 atoms, 24 k-points, 2 steps) to 68 s (18 atoms, 75 k-points, 7 steps) on 16 vCPUs (Intel Xeon), summing to 1.9 min.", "Our DFT code, r²SCAN+rVV10 single point with band energies, 3 runs (18 atoms, spin-polarised): from 9 s (18 k-points, bands at 11 k-points) to 52 s (75 k-points, bands at 66 k-points) on 16 vCPUs, summing to 81 s.", "Our DFT code, r²SCAN+rVV10+SOC single point with band energies, 2 runs (18 atoms, 18 k-points): 45 s (with a search for the band edges over many further k-points) and 51 s (bands at 11 k-points) on 16 vCPUs (Intel Xeon).", "Together these used 1.8 vCPU-hours."]}}